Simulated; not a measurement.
{"formula": "YAu5", "space_group": "P-62m", "property": "plasma frequency and Fermi velocity", "method": {"name": "r²SCAN", "program": "The DFT code and BoltzTraP2 26.3.1", "known_error": "In our tests on 28 metals, its plasma frequencies missed the measured ones by 13% in the median and were mostly too high, most of all in the magnets Fe and FeSn, at 1.7 and 2.6 times the measured."}, "notes": ["BoltzTraP2 interpolated the bands from 147 irreducible k-points. The sums over the Fermi surface are at 300 K, without spin–orbit coupling. The plasma frequency is Drude's, unscreened. All electrons are taken to have one mean free path λ, which isn't calculated. Correlations that make electrons heavier are left out."], "structure": {"cell": {"a": 5.146, "c": 4.99}, "sites": [["Y", "1a", 0, 0, 0], ["Au", "2c", "1/3", "2/3", 0], ["Au", "3g", 0.3361, 0, 0.5]], "relaxed_in": "r²SCAN", "starting_structure": "a calculated one from the Alexandria database"}, "values": {"plasma_frequency_eV": 5.71, "rms_fermi_velocity_1e5_m_per_s": 6.87, "resistivity_times_mean_free_path_1e-16_ohm_m2": 13.0, "lowest_plasma_frequency_eV": 5.1, "highest_plasma_frequency_eV": 6.77, "resistivity_times_mean_free_path_along_best_axis_1e-16_ohm_m2": 10.2, "resistivity_times_mean_free_path_along_worst_axis_1e-16_ohm_m2": 15.0}, "ground_state": {"method": "r²SCAN", "program": "dft", "energy_above_hull_meV_per_atom": 71, "magnetic_order": "none"}, "notes_on_the_results": {"notes": ["The plasma frequency is 5.10 eV in the ab plane and 6.77 along c, with a root mean square of 5.71. On their own k-mesh, these sums have 0.50 states per eV and atom at the Fermi level.", "The resistivity times λ is 15.0 × 10⁻¹⁶ Ω m² in the ab plane and 10.2 along c, with a harmonic mean of 13.0."]}, "run_times": {"this_property": ["r²SCAN single point with band energies, 2 runs (6 atoms, 8×8×8 k-mesh): 23 s (bands at 72 k-points) and 24 s (bands at 147 k-points) on 4 vCPUs (Intel Xeon).", "r²SCAN single point with band energies (6 atoms, 8×8×8 k-mesh, bands at 320 k-points): 15 s on 16 vCPUs (Intel Xeon).", "BoltzTraP2, band interpolation and Boltzmann transport, 2 runs (6 atoms, 4 bands): 7 s (72 irreducible k-points) and 7 s (147 irreducible k-points) on 4 vCPUs (AMD EPYC).", "Together these used 8.1 vCPU-minutes."]}}